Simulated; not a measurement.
{"formula": "CaAl2Te4", "space_group": "Cccm", "property": "Bader charges", "method": {"name": "r²SCAN+rVV10, with Bader's analysis of the density", "program": "our DFT code", "known_error": "In our tests on over 100 crystals, our DFT code's and VASP's mean charges of an element differed by 0.01 e in the median, and by about 0.3 e at most, in perchlorates, where our DFT code's match a calculation with all the electrons."}, "notes": ["A Bader charge is not an oxidation state: in a salt it's usually smaller, and in an alloy it also counts how the atoms share the space.", "Our own script averages the atoms' charges, and gives any maximum of the density on a bond between two like atoms of a non-metal or metalloid to those atoms.", "The values leave out spin–orbit coupling.", "The remaining notes are on the crystal's structure and ground state.", "The gap in r²SCAN+rVV10 is typically 20 to 30% too narrow, by our tests.", "With spin–orbit coupling a gap in r²SCAN+rVV10 is usually too narrow, so it needn't be nearer the real one than the gap without."], "values": {"mean_charges_e": {"Ca": 1.52, "Al": 1.99, "Te": -1.38}, "mean_basin_volumes_Å3": {"Ca": 16.1, "Al": 8.0, "Te": 46.4}}, "structure": {"cell": {"a": 6.725, "b": 11.442, "c": 11.448}, "sites": [["Ca", "4a", 0, 0, 0.25], ["Al", "8l", 0.0013, 0.2594, 0], ["Te", "8k", 0.25, 0.25, 0.1769], ["Te", "8l", 0.2346, 0.9262, 0]], "relaxed_in": "r²SCAN+rVV10", "starting_structure": "a calculated one from the Alexandria database"}, "ground_state": {"method": "r²SCAN+rVV10", "program": "our DFT code", "energy_above_hull_meV_per_atom": 8, "magnetic_order": "none"}, "run_times": {"this_property": ["Our DFT code, r²SCAN+rVV10 single point with Bader charges (14 atoms, 108 k-points): 16 s on 16 vCPUs (AMD EPYC)."]}}